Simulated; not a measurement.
{"formula": "Sr(OH)Cl", "space_group": "P6_3mc", "property": "band gap", "method": {"name": "HSE06, without phonons or spin–orbit coupling, but for the values that name the coupling", "program": "dft"}, "structure": {"cell": {"a": 4.152, "c": 9.944}, "sites": [["Sr", "2b", "1/3", "2/3", 0], ["O", "2a", 0, 0, 0.066], ["H", "2a", 0, 0, 0.1631], ["Cl", "2b", "1/3", "2/3", 0.3124]], "relaxed_in": "r²SCAN", "starting_structure": "a calculated one from the Materials Project"}, "values": {"band_gap_eV": 6.59, "gap_type": "direct", "valence_top_at": "Γ", "conduction_bottom_at": "Γ", "least_direct_gap_eV": 6.59, "band_gap_with_spin_orbit_eV": 6.57}, "ground_state": {"method": "r²SCAN", "program": "dft", "energy_above_hull_meV_per_atom": 0, "band_gap_eV": 5.71, "magnetic_order": "none"}, "notes_on_the_results": {"notes": ["The gap with spin–orbit coupling is HSE06's, less the 0.02 eV that the coupling takes from the gap in r²SCAN on this structure."], "on_the_method": {"known_error": "In our tests on 19 crystals other than halides to which it gave over 6 eV, HSE06 missed the measured gap, mostly an edge of absorption, by 0.65 eV on average, and was usually too narrow."}}, "run_times": {"this_property": ["HSE06 single point with band energies (8 atoms, 50 k-points, bands at 5 k-points): 23 s on 16 vCPUs (Intel Xeon).", "r²SCAN+SOC single point with band energies (8 atoms, 108 k-points, with a search for the band edges over many further k-points): 10 s on 16 vCPUs (AMD EPYC).", "Together these used 8.8 vCPU-minutes.", "Of these, the runs added for a study of the band edges with spin–orbit coupling (methods run: r²SCAN+SOC) used 2.7 vCPU-minutes.", "A calculation may also rest on runs that weren't added for it."]}}